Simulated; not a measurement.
{"series": "Ions by the loss of iPr-amd from M(iPr-amd)2, in the gas", "what_changes": "the central atom, M", "about": "These values are gathered from the members' own records, and the series may have further members that aren't given here. A pair of members is compared in the methods that have both. The methods disagree on it if two put it in opposite orders, each by more than any stated margin, and it's otherwise too close to tell if one is within that margin. Signs are counted likewise. A percentage is null where the mean size is within the margin. Agreement between methods doesn't show that they're right.", "quantities": [{"quantity": "the threshold at 0 K of dissociative attachment, with the electron on what is lost, in eV", "methods_and_checks": ["A threshold is the least energy that an electron has to bring for the parts at rest, with no barrier or resonance calculated, and a negative one means that the step gives out energy. Single points in PySCF, in a triple-zeta basis with diffuse functions (quadruple zeta for CCSD(T)), on ωB97X-D3(BJ) structures, with a shared spin–orbit shift and, unless the value is vertical, zero-point energy. A member may never have been made. Each ion has the lowest form that any start reached. Other isomers weren't searched for, and may lie lower. Thresholds of attachment aren't checked against measurements."], "members": [{"member": "e⁻ + Mg(iPr-amd)2 → Mg(iPr-amd) + iPr-amd⁻", "ωB97M-V": 2.79, "PBE0-D3(BJ)": 2.64, "r²SCAN-D4": 2.56, "B2GP-PLYP-D3(BJ)": 2.76}, {"member": "e⁻ + Mn(iPr-amd)2 → Mn(iPr-amd) + iPr-amd⁻", "ωB97M-V": 2.31, "PBE0-D3(BJ)": 2.21, "r²SCAN-D4": 2.08, "B2GP-PLYP-D3(BJ)": 2.27}, {"member": "e⁻ + Fe(iPr-amd)2 → Fe(iPr-amd) + iPr-amd⁻", "note": "The quartet of Fe(iPr-amd) lies too close to its sextet to be sure of its spin.", "ωB97M-V": 2.55, "PBE0-D3(BJ)": 2.43, "r²SCAN-D4": 2.36, "B2GP-PLYP-D3(BJ)": 2.45}, {"member": "e⁻ + Co(iPr-amd)2 → Co(iPr-amd) + iPr-amd⁻", "note": "In the reference determinant of B2GP-PLYP-D3(BJ), Co(iPr-amd) is a mixture of spins (⟨S²⟩ is 2.98, against 2.00 for a pure triplet), which makes B2GP-PLYP-D3(BJ) less sure. In B2GP-PLYP-D3(BJ), Co(iPr-amd) slid away from the electronic state that it started in.", "ωB97M-V": 2.36, "PBE0-D3(BJ)": 2.45, "r²SCAN-D4": 2.32, "B2GP-PLYP-D3(BJ)": 2.81}], "agreement": {"margin": 0.05, "all methods": {"on_each_member's_sign": {"agree": 4, "disagree": 0}, "on_each_pair's_order": {"agree": 3, "disagree": 1, "too_close_to_tell": 2}}, "PBE0-D3(BJ) against ωB97M-V": {"on_each_member's_sign": {"agree": 4, "disagree": 0}, "on_each_pair's_order": {"agree": 4, "disagree": 0, "too_close_to_tell": 2}, "mean_difference": -0.07, "mean_absolute_difference_as_percent_of_the_mean_size": 4.6, "mean_absolute_difference_in_changes_between_members_as_percent_of_their_mean_size": 45.4}, "r²SCAN-D4 against ωB97M-V": {"on_each_member's_sign": {"agree": 4, "disagree": 0}, "on_each_pair's_order": {"agree": 4, "disagree": 0, "too_close_to_tell": 2}, "mean_difference": -0.172, "mean_absolute_difference_as_percent_of_the_mean_size": 6.9, "mean_absolute_difference_in_changes_between_members_as_percent_of_their_mean_size": 37.4}, "B2GP-PLYP-D3(BJ) against ωB97M-V": {"on_each_member's_sign": {"agree": 4, "disagree": 0}, "on_each_pair's_order": {"agree": 3, "disagree": 1, "too_close_to_tell": 2}, "mean_difference": 0.07, "mean_absolute_difference_as_percent_of_the_mean_size": 6.2, "mean_absolute_difference_in_changes_between_members_as_percent_of_their_mean_size": 101.8}}}, {"quantity": "the threshold at 0 K of dissociative ionisation, in eV", "methods_and_checks": ["A threshold is the least energy that an electron has to bring for the parts at rest, with no barrier or resonance calculated, and a negative one means that the step gives out energy. Single points in PySCF, in a triple-zeta basis with diffuse functions (quadruple zeta for CCSD(T)), on ωB97X-D3(BJ) structures, with a shared spin–orbit shift and, unless the value is vertical, zero-point energy. A member may never have been made. Each ion has the lowest form that any start reached. Other isomers weren't searched for, and may lie lower. The check that follows covers only the members that are marked as within it. On 16 measured thresholds of dissociative ionisation (of halomethanes, three hydrides and three carbonyls), ωB97M-V is off by a mean of 0.25 eV (2.1%), which passes the limit of 3% that was set beforehand, as do its trends."], "members": [{"member": "e⁻ + Mg(iPr-amd)2 → Mg(iPr-amd)⁺ + iPr-amd + 2 e⁻", "ωB97M-V": 10.23, "PBE0-D3(BJ)": 10.15, "r²SCAN-D4": 10.1, "B2GP-PLYP-D3(BJ)": 10.39}, {"member": "e⁻ + Mn(iPr-amd)2 → Mn(iPr-amd)⁺ + iPr-amd + 2 e⁻", "ωB97M-V": 9.92, "PBE0-D3(BJ)": 9.78, "r²SCAN-D4": 9.72, "B2GP-PLYP-D3(BJ)": 10.04}, {"member": "e⁻ + Fe(iPr-amd)2 → Fe(iPr-amd)⁺ + iPr-amd + 2 e⁻", "ωB97M-V": 10.03, "PBE0-D3(BJ)": 9.88, "r²SCAN-D4": 9.8, "B2GP-PLYP-D3(BJ)": 10.15}, {"member": "e⁻ + Co(iPr-amd)2 → Co(iPr-amd)⁺ + iPr-amd + 2 e⁻", "ωB97M-V": 10.11, "PBE0-D3(BJ)": 9.93, "r²SCAN-D4": 9.84, "B2GP-PLYP-D3(BJ)": 10.25}], "agreement": {"margin": 0.05, "all methods": {"on_each_member's_sign": {"agree": 4, "disagree": 0}, "on_each_pair's_order": {"agree": 5, "disagree": 0, "too_close_to_tell": 1}}, "PBE0-D3(BJ) against ωB97M-V": {"on_each_member's_sign": {"agree": 4, "disagree": 0}, "on_each_pair's_order": {"agree": 5, "disagree": 0, "too_close_to_tell": 1}, "mean_difference": -0.137, "mean_absolute_difference_as_percent_of_the_mean_size": 1.4, "mean_absolute_difference_in_changes_between_members_as_percent_of_their_mean_size": 30.7}, "r²SCAN-D4 against ωB97M-V": {"on_each_member's_sign": {"agree": 4, "disagree": 0}, "on_each_pair's_order": {"agree": 5, "disagree": 0, "too_close_to_tell": 1}, "mean_difference": -0.207, "mean_absolute_difference_as_percent_of_the_mean_size": 2.1, "mean_absolute_difference_in_changes_between_members_as_percent_of_their_mean_size": 44.6}, "B2GP-PLYP-D3(BJ) against ωB97M-V": {"on_each_member's_sign": {"agree": 4, "disagree": 0}, "on_each_pair's_order": {"agree": 6, "disagree": 0}, "mean_difference": 0.135, "mean_absolute_difference_as_percent_of_the_mean_size": 1.3, "mean_absolute_difference_in_changes_between_members_as_percent_of_their_mean_size": 13.9}}}, {"quantity": "the threshold at 0 K of dissociative attachment, with the electron on what remains, in eV", "methods_and_checks": ["A threshold is the least energy that an electron has to bring for the parts at rest, with no barrier or resonance calculated, and a negative one means that the step gives out energy. Single points in PySCF, in a triple-zeta basis with diffuse functions (quadruple zeta for CCSD(T)), on ωB97X-D3(BJ) structures, with a shared spin–orbit shift and, unless the value is vertical, zero-point energy. A member may never have been made. Each ion has the lowest form that any start reached. Other isomers weren't searched for, and may lie lower. Thresholds of attachment aren't checked against measurements."], "members": [{"member": "e⁻ + Mg(iPr-amd)2 → Mg(iPr-amd)⁻ + iPr-amd", "ωB97M-V": 4.1, "PBE0-D3(BJ)": 3.97, "r²SCAN-D4": 3.94, "B2GP-PLYP-D3(BJ)": 4.33}, {"member": "e⁻ + Mn(iPr-amd)2 → Mn(iPr-amd)⁻ + iPr-amd", "ωB97M-V": 3.73, "PBE0-D3(BJ)": 3.77, "r²SCAN-D4": 3.64, "B2GP-PLYP-D3(BJ)": 3.98}, {"member": "e⁻ + Fe(iPr-amd)2 → Fe(iPr-amd)⁻ + iPr-amd", "ωB97M-V": 3.86, "PBE0-D3(BJ)": 3.83, "r²SCAN-D4": 3.59, "B2GP-PLYP-D3(BJ)": 4.18}, {"member": "e⁻ + Co(iPr-amd)2 → Co(iPr-amd)⁻ + iPr-amd", "note": "The methods disagree on the spin of Co(iPr-amd)⁻: the doublet is lower in B2GP-PLYP-D3(BJ), by up to 0.10 eV. The relaxed Co(iPr-amd)⁻ is taken as the quartet in every method.", "ωB97M-V": 3.85, "PBE0-D3(BJ)": 3.73, "r²SCAN-D4": 3.48, "B2GP-PLYP-D3(BJ)": 4.16}], "agreement": {"margin": 0.05, "all methods": {"on_each_member's_sign": {"agree": 4, "disagree": 0}, "on_each_pair's_order": {"agree": 3, "disagree": 1, "too_close_to_tell": 2}}, "PBE0-D3(BJ) against ωB97M-V": {"on_each_member's_sign": {"agree": 4, "disagree": 0}, "on_each_pair's_order": {"agree": 4, "disagree": 0, "too_close_to_tell": 2}, "mean_difference": -0.06, "mean_absolute_difference_as_percent_of_the_mean_size": 2.1, "mean_absolute_difference_in_changes_between_members_as_percent_of_their_mean_size": 53.6}, "r²SCAN-D4 against ωB97M-V": {"on_each_member's_sign": {"agree": 4, "disagree": 0}, "on_each_pair's_order": {"agree": 3, "disagree": 1, "too_close_to_tell": 2}, "mean_difference": -0.222, "mean_absolute_difference_as_percent_of_the_mean_size": 5.7, "mean_absolute_difference_in_changes_between_members_as_percent_of_their_mean_size": 84.8}, "B2GP-PLYP-D3(BJ) against ωB97M-V": {"on_each_member's_sign": {"agree": 4, "disagree": 0}, "on_each_pair's_order": {"agree": 5, "disagree": 0, "too_close_to_tell": 1}, "mean_difference": 0.278, "mean_absolute_difference_as_percent_of_the_mean_size": 7.1, "mean_absolute_difference_in_changes_between_members_as_percent_of_their_mean_size": 29.5}}}]}